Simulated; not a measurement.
{"formula": "TaPd4Pt4", "space_group": "I4/mmm", "property": "relaxed structure and formation energy", "method": {"name": "r²SCAN", "program": "our DFT code", "known_error": "On alloys and other crystals with few anions or none in our tests, it missed measured formation enthalpies by 0.05 eV per atom and volumes by 1.5% on average. Its competing phases and elements may have used any of our builds. Put on one zero, their energies agreed within 0.13 meV per atom in nine of ten, but about one magnetic run in fifty ended in another state."}, "notes": ["A learned potential took the relaxation's first steps, and DFT finished it. No distortion of lower symmetry was looked for, except any that an order of spins or orbitals brings, so the crystal may be unstable against one.", "The values with spin–orbit coupling rest on a further run, with no atom moved. All the others leave it out. In our tests on six compounds, our DFT code and VASP differed by 0.01 eV per atom on average in the coupling's effect on the formation energy.", "The hull is built from a list of measured and predicted phases of these elements, in the same method. Most of those were relaxed by a learned potential and then loosely by DFT, which in a few left the potential's cell as it was.", "In our tests the cohesive energies of 22 transition metals missed by 0.4 eV per atom on average, and a compound carries its elements' errors in proportion.", "The states at the Fermi level are averaged over about 0.1 eV.", "The formation energy is relative to bcc Ta, fcc Pd (ferromagnetic in r²SCAN, unlike the real metal; the moments lower that metal by about 10 meV per Pd atom) and fcc Pt.", "Our list of phases has no other structure of this formula, so none was compared."], "structure": {"cell": {"a": 8.339, "c": 3.947}, "sites": [["Ta", "2a", 0, 0, 0], ["Pd", "8i", 0.3303, 0, 0], ["Pt", "8h", 0.3369, 0.3369, 0]], "relaxed_in": "r²SCAN", "before_relaxation": {"source": "a guess, made by putting other elements into another crystal's structure, and relaxing or resizing it with learned potentials", "space_group": "I4/mmm", "cell": {"a": 8.357, "c": 3.958}, "sites": [["Ta", "2a", 0, 0, 0], ["Pd", "8i", 0.3307, 0, 0], ["Pt", "8h", 0.3375, 0.3375, 0]]}}, "values": {"formation_energy_eV_per_atom": -0.403, "energy_above_hull_meV_per_atom": 0, "cohesive_energy_eV_per_atom": 5.63, "band_gap_eV": 0.0, "states_at_fermi_level_per_eV_per_atom": 0.93, "unenhanced_sommerfeld_coefficient_mJ_per_K2_per_mol_of_atoms": 2.2, "density_g_per_cm3": 16.78, "volume_Å3_per_atom": 15.25, "magnetic_order": "none", "formation_energy_with_spin_orbit_eV_per_atom": -0.391, "band_gap_with_spin_orbit_eV": 0.0, "states_at_fermi_level_with_spin_orbit_per_eV_per_atom": 0.92, "dimensions_of_bonding": 3, "is_polar": false, "nearest_neighbours_Å": {"Pt–Pt": 2.72, "Ta–Pd": 2.75}, "neighbours": {"Ta": "4 Pd at 2.75 Å and 8 Pt at 2.76 Å [cuboctahedron]", "Pd": "1 Ta at 2.75 Å, 6 Pt (4 at 2.77 and 2 at 2.81 Å) and 5 Pd (4 at 2.81 and 1 at 2.83 Å) [cuboctahedron]", "Pt": "4 Pt (2 at 2.72 and 2 at 2.85 Å), 2 Ta at 2.76 Å and 6 Pd (4 at 2.77 and 2 at 2.81 Å) [cuboctahedron]"}, "shortest_distances_of_other_pairs_Å": {"Ta–Ta": 3.95}, "lowest_mixture_of_other_formulas": [{"formula": "TaPd3Pt4", "space_group": "I4/mmm", "share_of_atoms": 0.593, "formation_energy_eV_per_atom": -0.44, "structure_is_from": "Alexandria"}, {"formula": "TaPd5Pt6", "space_group": "Immm", "share_of_atoms": 0.296, "formation_energy_eV_per_atom": -0.322, "structure_is_from": "Alexandria"}, {"formula": "TaPd8", "space_group": "I4/mmm", "share_of_atoms": 0.111, "formation_energy_eV_per_atom": -0.328, "structure_is_from": "OQMD"}], "energy_above_that_mixture_meV_per_atom": -11}, "notes_on_the_results": {"notes": ["The relaxed crystal is itself among the listed phases, one built by analogy with a form of NbPd₄Pt₄.", "No lower state came from starting with parallel or opposed spins."]}, "run_times": {"relaxation_and_ground_state": ["The learned potential PET-MAD, first guess at the structure, which DFT may not use (9 atoms): 7 s on 4 vCPUs (Intel Xeon).", "Our DFT code, r²SCAN single point, 12 runs (9 atoms): from 9 s (320 k-points, light settings) to 34 s (320 k-points, spin-polarised, light settings) on 4 vCPUs (AMD EPYC), summing to 3.1 min.", "Our DFT code, r²SCAN single point, 6 runs (spin-polarised, light settings): from 10 s (18 atoms, 160 k-points) to 37 s (18 atoms, 180 k-points) on 16 vCPUs, summing to 1.7 min.", "Our DFT code, r²SCAN relaxation (9 atoms, 320 k-points, 6 steps): 19 s on 4 vCPUs (AMD EPYC).", "Our DFT code, r²SCAN single point with band energies (9 atoms, 320 k-points, bands at 159 k-points): 9 s on 16 vCPUs (AMD EPYC).", "Our DFT code, r²SCAN single point with density of states (9 atoms, 192 k-points, 1,536-point k-mesh for the density of states): 23 s on 4 vCPUs (AMD EPYC).", "Our DFT code, r²SCAN+SOC single point with density of states (9 atoms, 192 k-points, 1,536-point k-mesh for the density of states): 25 s on 16 vCPUs (AMD EPYC).", "Together these used 52 vCPU-minutes."]}}